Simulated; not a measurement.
{"formula": "Na3SmTb2S6", "space_group": "C2/m", "property": "relaxed structure and formation energy", "method": {"name": "r²SCAN", "program": "our DFT code", "known_error": "On compounds of trivalent lanthanides with 4f in the core in our tests, it missed measured volumes by 1.5% and five formation enthalpies by 0.1 eV per atom on average. Its competing phases and elements may have used any of our builds. Put on one zero, their energies agreed within 0.13 meV per atom in nine of ten, but about one magnetic run in fifty ended in another state."}, "notes": ["A learned potential took the relaxation's first steps, and DFT finished it. No distortion of lower symmetry was looked for, except any that an order of spins or orbitals brings, so the crystal may be unstable against one.", "The hull is built from a list of measured and predicted phases of these elements, in the same method. Most of those were relaxed by a learned potential and then loosely by DFT, which in a few left the potential's cell as it was.", "A label such as Na1 counts that element's sites, in the structure's order.", "The formation energy is relative to bcc Na, rhombohedral Sm, hcp Tb (taken without spin, though weak 5d moments would lower that metal by about 20 meV per atom in r²SCAN with 4f frozen) and orthorhombic S₈.", "Our list of phases has no other structure of this formula, so none was compared.", "Sm and Tb are calculated as trivalent, with their 4f electrons held in the core, so those moments and levels are left out. Their PAW files are pslibrary's, regenerated with an added f projector that was set by agreement with VASP.", "Holding 4f in the core leaves false steps in formation energy from one lanthanide to the next. The energy above the hull mostly cancels these steps. A frozen 4f shell overstates the lanthanides' contraction. In our r²SCAN tests against measured cells, insulators' volumes were typically 2% too large with Pr or Nd and 1 to 2% too small with Dy to Tm, against 0.5% too large with Y, La or Lu. Sm's empty 4f level may really lie below the conduction band, and narrow the gap.", "The gap in r²SCAN is usually too narrow, unless a real 4f level lies inside it."], "values": {"formation_energy_eV_per_atom": -2.131, "energy_above_hull_meV_per_atom": 1, "band_gap_eV": 2.61, "gap_is_direct": false, "least_direct_gap_eV": 2.94, "density_g_per_cm3": 4.37, "volume_Å3_per_atom": 23.13, "magnetic_order_without_4f_moments": "none", "dimensions_of_bonding": 3, "is_polar": false, "nearest_neighbours_Å": {"Tb–S": 2.76, "Sm–S": 2.8, "Na–S": 2.9}, "neighbours": {"Na1": "6 S (2 at 2.90 and 4 at 2.94 Å) [NaS₆ octahedron, angles 86 to 94°]", "Na2": "6 S (2 at 2.91 and 4 at 2.94 Å) [NaS₆ octahedron, angles 86 to 94°]", "Sm": "6 S at 2.80 Å [SmS₆ octahedron, angles 87 to 93°]", "Tb": "6 S at 2.76 Å [TbS₆ octahedron]", "S1": "2 Tb at 2.76 Å, 1 Sm at 2.80 Å and 3 Na (1 at 2.90 and 2 at 2.94 Å)", "S2": "2 Tb at 2.76 Å, 1 Sm at 2.80 Å and 3 Na (1 at 2.91 and 2 at 2.94 Å)"}, "lowest_mixture_of_other_formulas": [{"formula": "NaTbS2", "space_group": "R-3m", "share_of_atoms": 0.667, "formation_energy_eV_per_atom": -2.143, "structure_is_from": "the Materials Project"}, {"formula": "NaSmS2", "space_group": "R-3m", "share_of_atoms": 0.333, "formation_energy_eV_per_atom": -2.111, "structure_is_from": "the Materials Project"}], "energy_above_that_mixture_meV_per_atom": 1}, "structure": {"cell": {"a": 6.954, "b": 12.045, "c": 7.02, "beta": 109.28}, "sites": [["Na", "2a", 0, 0, 0], ["Na", "4g", 0, 0.3335, 0], ["Sm", "2d", 0, 0.5, 0.5], ["Tb", "4h", 0, 0.1667, 0.5], ["S", "4i", 0.2393, 0, 0.7307], ["S", "8j", 0.2455, 0.3312, 0.7302]], "relaxed_in": "r²SCAN", "before_relaxation": {"source": "a calculated one from the Alexandria database", "space_group": "C2/m", "cell": {"a": 6.979, "b": 12.088, "c": 7.079, "beta": 109.18}, "sites": [["Na", "2a", 0, 0, 0], ["Na", "4g", 0, 0.3335, 0], ["Sm", "2d", 0, 0.5, 0.5], ["Tb", "4h", 0, 0.1667, 0.5], ["S", "4i", 0.2387, 0, 0.729], ["S", "8j", 0.2449, 0.3312, 0.7285]]}}, "notes_on_the_results": {"notes": ["Through its 6 S, each Na shares edges with 6 Na, 2 Sm and 4 Tb, and corners with 2 Sm and 4 Tb. Through its 6 S, Sm shares edges with 6 Na and 6 Tb, and corners with 6 Na. Through its 6 S, Tb shares edges with 6 Na, 3 Sm and 3 Tb, and corners with 6 Na.", "No moments survive from a start with parallel spins.", "The band gap is indirect, from Γ to the zone-boundary point k = (0, 1, 0). The least direct gap lies at a point near k = (0, 0.85, 0). Here k is in the reciprocal axes of the conventional cell."]}, "run_times": {"relaxation_and_ground_state": ["The learned potential PET-OMat, first guess at the structure, which DFT may not use (12 atoms): 13 s on 4 vCPUs (AMD EPYC).", "Our DFT code, r²SCAN single point, 2 runs (12 atoms): 26 s (135 k-points) and 45 s (36 k-points, spin-polarised) on 4 vCPUs (Intel Xeon).", "Our DFT code, r²SCAN relaxation (12 atoms, 36 k-points, 6 steps): 22 s on 4 vCPUs (Intel Xeon).", "Our DFT code, r²SCAN single point with band energies (12 atoms, 32 k-points, bands at 65 k-points): 15 s on 16 vCPUs (Intel Xeon).", "Our DFT code, r²SCAN single point with band energies, 2 runs (12 atoms, 32 k-points): 11 s (bands at 8 k-points) and 14 s (bands at 18 k-points) on 4 vCPUs (Intel Xeon).", "Together these used 13 vCPU-minutes."]}}